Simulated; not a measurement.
{"formula": "Sr3Ag4Au4", "space_group": "Immm", "property": "Bader charges", "method": {"name": "r²SCAN, with Bader's analysis of the density", "program": "our DFT code", "known_error": "In our tests on over 100 crystals, our DFT code's and VASP's mean charges of an element differed by 0.01 e in the median, and by about 0.3 e at most, in perchlorates, where our DFT code's match a calculation with all the electrons."}, "notes": ["Sites are numbered by element in the order of the structure's list, and are given only where an element's atoms differ by 0.05 e or more.", "A Bader charge is not an oxidation state: in a salt it's usually smaller, and in an alloy it also counts how the atoms share the space.", "Our own script averages the atoms' charges, and gives any maximum of the density on a bond between two like atoms of a non-metal or metalloid to those atoms.", "Electrons between the atoms, as in an electride, count as an atom's unless the density has a maximum there.", "The values leave out spin–orbit coupling."], "structure": {"cell": {"a": 4.035, "b": 4.528, "c": 29.549}, "sites": [["Sr", "2a", 0, 0, 0], ["Sr", "4j", 0.5, 0, 0.3542], ["Ag", "4i", 0, 0, 0.2544], ["Ag", "4j", 0.5, 0, 0.0969], ["Au", "4i", 0, 0, 0.4534], ["Au", "4j", 0.5, 0, 0.1883]], "relaxed_in": "r²SCAN", "starting_structure": "a calculated one from the Alexandria database"}, "values": {"mean_charges_e": {"Sr": 1.45, "Ag": -0.23, "Au": -0.86}, "charges_of_unlike_sites_e": {"Ag1": -0.04, "Ag2": -0.41}, "mean_basin_volumes_Å3": {"Sr": 19.5, "Ag": 23.7, "Au": 29.2}}, "ground_state": {"method": "r²SCAN", "program": "our DFT code", "energy_above_hull_meV_per_atom": 40, "magnetic_order": "none"}, "run_times": {"this_property": ["Our DFT code, r²SCAN single point with Bader charges (11 atoms, 392 k-points): 22 s on 16 vCPUs (AMD EPYC)."]}}